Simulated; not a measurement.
{"formula": "La3AgSiSe7", "space_group": "P6_3", "property": "point defect", "of": {"defect": "F on Se's site", "site": ["Se", "2b", "1/3", "2/3", 0.2381]}, "method": {"name": "HSE06 supercell at one k-point, with the atoms held where r²SCAN left them after a search in PBEsol, and corrected for its size", "program": "VASP 6.6.1, with our DFT code for the band gap and the permittivities, and pydefect 0.10.1 for the correction"}, "notes": ["The remaining notes are on the crystal's structure and ground state.", "r²SCAN puts Cu's and Ag's filled d levels too high, so such a compound's gap is typically 0.6 to 1.1 eV too narrow, and can close."], "caution": "Some of these results are doubtful; see the notes after them.", "structure": {"cell": {"a": 10.9, "c": 6.103}, "sites": [["Ag", "2a", 0, 0, 0], ["La", "6c", 0.1247, 0.3578, 0.4606], ["Si", "2b", "1/3", "2/3", 0.8696], ["Se", "2b", "1/3", "2/3", 0.2381], ["Se", "6c", 0.0916, 0.266, 0.9745], ["Se", "6c", 0.1125, 0.5884, 0.7249]], "relaxed_in": "r²SCAN", "starting_structure": "a measured one from the Crystallography Open Database"}, "values": {"host_band_gap_eV": 2.36, "stable_charges": [1, -1], "transition_levels": [{"charges": "+1/-1", "above_valence_band_eV": 1.97, "below_conduction_band_eV": 0.39}]}, "ground_state": {"method": "r²SCAN", "program": "our DFT code", "energy_above_hull_meV_per_atom": 0, "magnetic_order": "none"}, "notes_on_the_results": {"notes": ["Charges from +1 to −1 were calculated, in a supercell of 48 atoms whose images lie 10.9 Å apart. There, at one mean-value k-point, away from Γ, VASP relaxed 13 defect structures with PBEsol, and then, with r²SCAN, the best at each charge that the defect held. A relaxation stops, often at its first step in the second functional, once it is predicted to gain under 4 meV more in the first or 8 meV in the second, and that gain is counted. One that runs out of steps may have up to 50 meV left. The size correction (after Kumagai and Oba) uses a static permittivity of 15.5 to 16.1 by axis. Of three sites it is on the one that is lowest at a charge of +1, by 0.00 and 0.62 eV in PBEsol. Its other charges were started only there, and on another site its levels may differ.", "VASP then ran HSE06 on three of the defect's structures and on the perfect cell, with the atoms held. Those are the states that were stable in r²SCAN or might become so, and the hybrid hasn't tested any other charge. The valence-band top is the perfect cell's highest level, moved by r²SCAN's step from its k-point to the true top, and the gap of 2.4 eV is HSE06's by our DFT code.", "As the Fermi level rises through the gap, the defect's charge goes from +1 to −1. (+1/−1) lies 1.97 eV above the valence-band top and 0.39 eV below the conduction-band bottom. It takes more than one electron at once (negative U), and there the charge 0 lies 0.34 eV higher by a hydrogen-like estimate.", "Counting from the valence-band top, the study from r²SCAN's energies, in the same gap, has (+1/−1) at 1.85 eV.", "At a charge of +1, it has 1 Si at 1.64 Å, where Se had 1 Si at 2.25 Å, and lies 0.7 Å off the site. At a charge of −1, it has 2 La at 2.26 to 2.39 Å, where Se had 1 Si at 2.25 Å (of which 1 Si is now 3.18 Å away), and lies 2.6 Å off the site.", "Much of the conduction-band bottom lies on La, whose 4f levels r²SCAN misplaces, so the defect's levels are less sure than usual.", "At a charge of −1 it has moved so far that it is really an interstitial beside a vacancy. Only the nearest neighbours are listed, so longer bonds may be left out.", "The remaining notes are on the crystal's structure and ground state.", "Its volume ends 8% larger than in the measured structure from which it began, which is beyond the usual error."], "on_the_method": {"known_error": "Twenty donors' levels were 0.13 eV from measured ones on average, but the eight deeper than 0.1 eV were 0.3 off and the worst 1.2."}}, "run_times": {"this_property": ["Our DFT code, r²SCAN single point (24 atoms, 36 k-points): 45 s on 4 vCPUs (Intel Xeon).", "Our DFT code, HSE06 single point with band energies (24 atoms, 36 k-points, bands at 2 k-points): 6.8 min on 32 vCPUs (Intel Xeon).", "Our DFT code, r²SCAN single point with band energies (24 atoms, 45 k-points, bands at 4 k-points): 52 s on 4 vCPUs (Intel Xeon).", "Our DFT code, r²SCAN DFPT Γ-point phonons, permittivity and Born charges with their ground state (24 atoms, 45 k-points, further k-points of its own for the field's response): 3.1 min on 16 vCPUs (AMD EPYC).", "pydefect, finite-size charge corrections, 14 runs: 2 to 4 s each on 4 vCPUs (AMD EPYC), summing to 37 s.", "Its runs, timed or not, include those on the perfect crystal, and the semilocal search for the defect's structures."]}}